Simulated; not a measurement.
{"formula": "Na3LaU2Se6", "space_group": "C2/m", "property": "relaxed structure and formation energy", "method": {"name": "r²SCAN+rVV10", "program": "dft", "known_error": "On compounds of Pa to Cm in our tests, with or without rVV10, it missed over 50 measured formation enthalpies by 0.07 to 0.08 eV per atom and 147 volumes by 2.2% on average. Its competing phases and elements may have used any of our builds. Put on one zero, their energies agreed within 0.13 meV per atom in nine of ten, but about one magnetic run in fifty ended in another state."}, "notes": ["A learned potential took the relaxation's first steps, and DFT finished it. No distortion of lower symmetry was looked for, except any that an order of spins or orbitals brings, so the crystal may be unstable against one.", "The values with spin–orbit coupling rest on a further run, with no atom moved and the spins started along c. All the others leave it out. With Pa to Cm we haven't tested the coupling's effect on the formation energy against measurement, and it can differ much between functionals and between programs.", "The hull is built from a list of measured and predicted phases of these elements, in the same method. Most of those were relaxed by a learned potential and then loosely by DFT, which in a few left the potential's cell as it was.", "In our tests the cohesive energies of Th to Cm missed by up to 1 eV per atom.", "A label such as Na1 counts that element's sites, in the structure's order.", "The formation energy is relative to bcc Na, double hcp La, α-U and trigonal Se.", "Our list of phases has no other structure of this formula, so none was compared.", "A partly filled 5f shell has several states in r²SCAN, and a calculation can end in one that is up to 0.1 eV per atom above the lowest, with another gap and another ranking of the magnetic orders.", "The moments on uranium are the spins alone, without the orbital moment, which opposes the spin and is usually as large or larger. The real moments on uranium, and their order, may be quite different, or they may vanish.", "Uranium has no stable isotope, so this crystal is radioactive.", "With spin–orbit coupling a gap in r²SCAN+rVV10 is usually too narrow, so it needn't be nearer the real one than the gap without.", "r²SCAN+rVV10 can choose the wrong magnetic order, or give one to a crystal that really has none."], "caution": "Some of these results are doubtful; see the notes after them.", "values": {"formation_energy_eV_per_atom": -1.71, "energy_above_hull_meV_per_atom": 1, "cohesive_energy_eV_per_atom": 4.7, "band_gap_eV": 0.17, "gap_is_direct": false, "least_direct_gap_eV": 0.19, "density_g_per_cm3": 5.91, "volume_Å3_per_atom": 27.09, "magnetic_order": "ferromagnetic", "kind_of_order_is_decided_in_this_method": false, "net_moment_μB_per_formula_unit": 6.0, "formation_energy_with_spin_orbit_eV_per_atom": -1.692, "band_gap_with_spin_orbit_eV": 0.0, "dimensions_of_bonding": 3, "is_polar": false, "nearest_neighbours_Å": {"U–Se": 2.95, "La–Se": 3.0, "Na–Se": 3.0}, "neighbours": {"Na1": "6 Se (2 at 3.00 and 4 at 3.06 Å) [NaSe₆ octahedron]", "Na2": "6 Se (2 at 3.01, 2 at 3.05 and 2 at 3.06 Å) [NaSe₆ octahedron]", "La": "6 Se (4 at 3.00 and 2 at 3.01 Å) [LaSe₆ octahedron]", "U": "6 Se at 2.95 Å [USe₆ octahedron]", "Se1": "2 U at 2.95 Å, 3 Na (1 at 3.00 and 2 at 3.05 Å) and 1 La at 3.01 Å", "Se2": "2 U at 2.95 Å, 1 La at 3.00 Å and 3 Na (1 at 3.01 and 2 at 3.06 Å)"}, "lowest_mixture_of_other_formulas": [{"formula": "NaUSe2", "space_group": "R-3m", "share_of_atoms": 0.667, "formation_energy_eV_per_atom": -1.559, "structure_is_from": "Alexandria"}, {"formula": "NaLaSe2", "space_group": "R-3m", "share_of_atoms": 0.333, "formation_energy_eV_per_atom": -2.013, "structure_is_from": "the Materials Project"}], "energy_above_that_mixture_meV_per_atom": 1}, "structure": {"cell": {"a": 7.389, "b": 12.799, "c": 7.302, "beta": 109.72}, "sites": [["Na", "2a", 0, 0, 0], ["Na", "4g", 0, 0.3343, 0], ["La", "2d", 0, 0.5, 0.5], ["U", "4h", 0, 0.1668, 0.5], ["Se", "4i", 0.2414, 0, 0.7416], ["Se", "8j", 0.2501, 0.1696, 0.2592]], "relaxed_in": "r²SCAN+rVV10", "before_relaxation": {"source": "a calculated one from the Alexandria database", "space_group": "C2/m", "cell": {"a": 7.319, "b": 12.678, "c": 7.451, "beta": 109.17}, "sites": [["Na", "2a", 0, 0, 0], ["Na", "4g", 0, 0.3352, 0], ["La", "2d", 0, 0.5, 0.5], ["U", "4h", 0, 0.1667, 0.5], ["Se", "4i", 0.2345, 0, 0.7365], ["Se", "8j", 0.2492, 0.1722, 0.2648]]}}, "notes_on_the_results": {"notes": ["Through its 6 Se, each Na shares edges with 6 Na, 2 La and 4 U, and corners with 2 La and 4 U. Through its 6 Se, La shares edges with 6 Na and 6 U, and corners with 6 Na. Through its 6 Se, U shares edges with 6 Na, 3 La and 3 U, and corners with 6 Na.", "The magnetic order is undecided, since an order that lay near or below parallel spins in rougher runs has no final run on this structure.", "The band gap is indirect, from Γ to the zone-boundary point k = (0, 1, 0). Both edges of the gap belong to the majority spin. The least direct gap within one spin lies at the zone-boundary point k = (0, 1, 0). r²SCAN puts the filled 5f levels of uranium too high and the empty ones too low, so the real gap may be much wider than r²SCAN's. Here k is in the reciprocal axes of the conventional cell.", "With spin–orbit coupling it has no gap, as the valence and conduction bands, of both spins together, touch."]}, "run_times": {"relaxation_and_ground_state": ["The learned potential PET-OMat, first guess at the structure, which DFT may not use (12 atoms): 8 s on 4 vCPUs (Intel Xeon).", "r²SCAN+rVV10 single point (12 atoms, 40 k-points, spin-polarised): 8.4 min on 4 vCPUs (Intel Xeon).", "r²SCAN+rVV10 single point, 15 runs (spin-polarised): from 35 s to 2.7 min (both of those: 24 atoms, 60 k-points, light settings) on 16 vCPUs (Intel Xeon), summing to 20 min.", "r²SCAN+rVV10 relaxation, 2 runs (12 atoms, spin-polarised): 6.3 min (288 k-points, 4 steps) and 7.8 min (5×5×5 k-mesh, 6 steps) on 16 vCPUs (Intel Xeon).", "r²SCAN+rVV10 relaxation, 2 runs (24 atoms, spin-polarised): 19 min (32 k-points, 5 steps) and 33 min (144 k-points, 6 steps) on 32 vCPUs (AMD EPYC).", "r²SCAN+rVV10 single point, 11 runs: from 11 s (12 atoms, 108 k-points, light settings) to 7.6 min (24 atoms, 144 k-points, spin-polarised) on 16 vCPUs, summing to 22 min.", "r²SCAN+rVV10 relaxation, with its SCF unconverged, 2 runs (24 atoms, spin-polarised): 9.7 min (32 k-points) and 13 min (144 k-points) on 16 vCPUs (Intel Xeon).", "r²SCAN+rVV10 single point with band energies, 3 runs (12 atoms, spin-polarised): from 27 s (48 k-points, bands at 14 k-points) to 79 s (5×5×5 k-mesh, bands at 248 k-points) on 16 vCPUs, summing to 2.4 min.", "r²SCAN+rVV10+SOC single point with band energies (12 atoms, 48 k-points, bands at 14 k-points): 2.5 min on 16 vCPUs (Intel Xeon).", "Together these used 51 vCPU-hours."]}}